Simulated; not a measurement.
{"formula": "C11H10MoNO4Pt", "space_group": "P-1", "property": "refractive index and optical absorption", "method": {"name": "r²SCAN+rVV10 by independent particles, moved to HSE06's gap, without excitons, local fields, phonons or spin–orbit coupling", "program": "dft", "known_error": "In our tests on three crystals of molecules or rare-gas atoms the refractive index was 6 to 9% too high, partly because their relaxed cells are denser than the measured ones."}, "notes": ["If p, d or f levels of Pt form a band edge, spin–orbit coupling mixes them, which can brighten a weak or forbidden transition, though not one that parity forbids, and can shrink the spread between polarisations.", "The onsets rest on HSE06's gap, which is too narrow in such crystals, and leave out excitons, which lower a real edge and so take back much of that error, or reverse it. In our two tests, that gap lay 0.3 and 0.4 eV above the measured edge of absorption.", "Coordinates of k are in the reciprocal axes of the conventional cell."], "caution": "The crystal's structure or ground state is in some doubt; see the notes after the results.", "values": {"refractive_index_at_long_wavelengths": 2.15, "electronic_permittivity": 4.63, "refractive_index_at_589_nm": 2.41, "refractive_index_at_589_nm_by_polarisation": {"at 39° from b": 2.12, "at 20° from a": 2.27, "at 44° from c": 2.79}, "birefringence_at_long_wavelengths": 0.285, "birefringence_at_589_nm": 0.664, "abbe_number": null, "onset_of_direct_absorption_at_1_per_μm_eV": 2.46, "onset_above_band_gap_eV": 0.02, "onset_of_direct_absorption_at_10_per_μm_eV": 2.55, "direct_absorption_at_589_nm_per_μm": 0, "efficiency_of_an_ideal_solar_cell_0.5_μm_thick_by_direct_absorption_percent": 12.8}, "structure": {"cell": {"a": 7.988, "b": 8.534, "c": 9.824, "alpha": 76.58, "beta": 68.18, "gamma": 74.18}, "sites": [["N", "2i", 0.1169, 0.0601, 0.0961], ["H", "2i", 0.0672, 0.8224, 0.186], ["H", "2i", 0.0444, 0.6071, 1.0052], ["H", "2i", 0.153, 0.9061, 0.2904], ["H", "2i", 0.2178, 0.0454, 0.7123], ["H", "2i", 0.2257, 0.2591, 0.9539], ["H", "2i", 0.3007, 0.8393, 0.1197], ["H", "2i", 0.3132, 0.1778, 0.1038], ["H", "2i", 0.3817, 0.0691, 0.9505], ["H", "2i", 0.407, 0.5548, 0.923], ["H", "2i", 0.5177, 0.8288, 0.74], ["Mo", "2i", 0.2692, 0.6879, 0.6663], ["Pt", "2i", 0.373, 0.5248, 0.4306], ["C", "2i", 0.0413, 0.7777, 0.6111], ["C", "2i", 0.0595, 0.8583, 0.8718], ["C", "2i", 0.1267, 0.6915, 0.9279], ["C", "2i", 0.1606, 0.8984, 0.1786], ["C", "2i", 0.2187, 0.9236, 0.7751], ["C", "2i", 0.2226, 0.465, 0.6713], ["C", "2i", 0.2672, 0.1469, 0.023], ["C", "2i", 0.2804, 0.4915, 0.2952], ["C", "2i", 0.3212, 0.6647, 0.8858], ["C", "2i", 0.3789, 0.8082, 0.7911], ["C", "2i", 0.397, 0.7859, 0.4604], ["O", "2i", 0.0907, 0.1661, 0.4194], ["O", "2i", 0.1693, 0.3417, 0.7132], ["O", "2i", 0.2248, 0.4672, 0.2107], ["O", "2i", 0.4636, 0.8699, 0.3524]], "relaxed_in": "r²SCAN+rVV10", "starting_structure": "a measured one from the Crystallography Open Database"}, "ground_state": {"method": "r²SCAN+rVV10", "program": "dft", "energy_above_hull_meV_per_atom": 295, "magnetic_order": "none"}, "notes_on_the_results": {"notes": ["Every transition is moved up by 0.58 eV, which makes the least direct gap 2.46 eV, as in HSE06. That is also its band gap, to within 0.02 eV.", "The transition across r²SCAN+rVV10's least direct gap, at the zone-boundary point k = (0, 0, 0.5), is forbidden or nearly so: its Kane energy 2|p|²/m is under 0.01 eV. The first transition at that point whose mean Kane energy is 1 eV or more lies 0.34 eV higher. But absorption is strong just above that gap, so the transition across the least direct gap doesn't describe the edge.", "Some polarisation reaches 1 per μm at 2.46 eV, and at 3.04 eV all of them do, a spread of 0.58 eV. The first polarisation lies at 42° from c and the last at 28° from a, 85° apart.", "Up to 9 eV, the mean ε₂, smoothed by 0.1 eV, has 8 peaks, of which the lowest in energy and the most prominent are 4.5 at 2.7 eV, 2.7 at 3.2 eV, 6.3 at 4.9 eV and 7.1 at 5.3 eV.", "The mean index rises by 0.6901 from 656 to 486 nm, for an Abbe number of 2.0, which doesn't count, since the crystal absorbs at or near those wavelengths.", "Sunlight (AM1.5G) offers 7.0 mA/cm² above the band gap of 2.44 eV, of which a film 500 nm thick on a mirror, with no reflection at its front, absorbs 6.5. With only the radiative loss of a perfect absorber with that gap, a film's efficiency would be 12.8%.", "The remaining notes are on the crystal's structure and ground state.", "In our tests on crystals of molecules, so narrow a gap in r²SCAN+rVV10 was typically 25 to 40% narrower than HSE06's."]}, "run_times": {"this_property": ["HSE06 single point with band energies (56 atoms, 18 k-points, bands at 6 k-points): 48 s on 32 vCPUs (AMD EPYC).", "r²SCAN+rVV10 single point with independent-particle optics (56 atoms, 36 k-points, 275 bands, k·p interpolation between the k-points): 86 s on 16 vCPUs (Intel Xeon).", "r²SCAN+rVV10 single point with independent-particle optics (56 atoms, 36 k-points, 1 k-point for the optics, 94 empty bands): 48 s on 16 vCPUs (Intel Xeon).", "Together these used 61 vCPU-minutes."]}}